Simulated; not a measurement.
{"formula": "RuSb2", "space_group": "Pnnm", "property": "relaxed structure and ground state", "method": {"name": "r²SCAN", "program": "dft", "spin_orbit_shift_from": {"band gap": "r²SCAN+SOC", "formation energy": "r²SCAN+SOC"}, "in_general": "The crystal is relaxed with density functional theory in a plane-wave PAW code, using r²SCAN, a meta-GGA functional, with spin. DFT starts from a learned potential's guess (PET-MAD or PET-OMat) where that lies near the starting structure, and from the starting structure too where the guess goes far. A few collinear magnetic orders are tried wherever a moment survives, and the relaxation keeps the starting symmetry unless such an order lowers it. All this is at 0 K, for perfectly ordered crystals, without zero-point energy, spin–orbit coupling, a Hubbard U or long-range dispersion forces."}, "values": {"volume_Å3_per_atom": 21.5, "density_g_per_cm3": 8.87, "formation_energy_eV_per_atom": -0.286, "cohesive_energy_eV_per_atom": 4.08, "band_gap_eV": 0.15, "least_direct_gap_eV": 0.6, "formation_energy_with_spin_orbit_eV_per_atom": -0.283, "band_gap_with_spin_orbit_eV": 0.18, "magnetic_order": "none"}, "structure": {"cell": {"a": 5.979, "b": 6.714, "c": 3.214}, "sites": [["Ru", "2a", 0, 0, 0], ["Sb", "4g", 0.1825, 0.3588, 0]], "relaxed_in": "r²SCAN", "starting_structure": "a measured one from the Crystallography Open Database", "before_relaxation": {"space_group": "Pnnm", "cell": {"a": 5.951, "b": 6.674, "c": 3.179}, "sites": [["Ru", "2a", 0, 0, 0], ["Sb", "4g", 0.1812, 0.359, 0]]}}, "measured": ["Measured at an unlisted temperature: a = 5.951 Å, b = 6.674 Å and c = 3.179 Å (Acta Chemica Scandinavica A 31, 253, 1977; COD 9009915). The relaxed volume is 2.2% larger. In the measured cell, the relaxed fractional coordinates put every atom within 0.01 Å of its measured place."], "notes_on_the_results": {"notes": ["Relaxed RuSb₂: space group Pnnm, 6 atoms in the primitive cell, 21.50 Å³ per atom, 8.87 g/cm³", "Neighbours: Ru has 6 Sb (2 at 2.64 and 4 at 2.66 Å) and 2 Ru at 3.21 Å. Sb has 3 Ru (1 at 2.64 and 2 at 2.66 Å) and 3 Sb (1 at 2.89 and 2 at 3.21 Å).", "Formation energy: −0.286 eV per atom, from hcp Ru (space group P6_3/mmc) and rhombohedral Sb (space group R-3m).", "Magnetism: no moments survive from a start with parallel spins.", "Band gap (r²SCAN): 0.15 eV, indirect, from the zone-boundary point k = (0.5, 0.5, 0.5) to a point near k = (0, 0, 0.28). The least direct gap is 0.60 eV, at a point near k = (0, 0.3, 0.27). Here k is in the reciprocal axes of the conventional cell.", "Band gap in r²SCAN, with spin–orbit coupling: 0.18 eV, against 0.15 eV without it. With it the least direct gap is 0.61 eV.", "In r²SCAN the coupling raises the formation energy by 0.003 eV per atom, to −0.283."]}, "run_times": {"this_calculation": ["r²SCAN single point, 4 runs (6 atoms): from 5 s (90 k-points) to 11 s (72 k-points, spin-polarised) on 4 vCPUs, summing to 31 s.", "r²SCAN relaxation (6 atoms, 160 k-points, 6 steps): 28 s on 4 vCPUs (AMD EPYC).", "r²SCAN single point with band energies, 2 runs (6 atoms, 168 k-points): 6 s (bands at 25 k-points) and 15 s (bands at 168 k-points) on 4 vCPUs (AMD EPYC).", "r²SCAN+SOC single point with band energies (6 atoms, 90 k-points, bands at 15 k-points): 55 s on 4 vCPUs (Intel Xeon).", "Together these used 9.0 vCPU-minutes."]}}